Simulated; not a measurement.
{"formula": "Tb2Ti2O5S2", "space_group": "I4/mmm", "property": "effective masses", "method": {"name": "r²SCAN without spin–orbit coupling or phonons, as the bare bands' conductivity masses, averaged over each edge's carriers at 300 K", "program": "Our DFT code and BoltzTraP2 26.3.1"}, "notes": ["A carrier's mass is the harmonic mean over directions.", "The distance to the next band is the least at one k-point, among the states within 0.1 eV of the edge.", "Real 4f levels, which are left out, can lie within the gap, and then take the place of a band edge.", "Values are capped at 50 mₑ. A heavier mass is only rough, and the interpolation's noise can make it far too light.", "The remaining notes are on the crystal's structure and ground state.", "Tb is calculated as trivalent, with its 4f electrons held in the core, so their moment and levels are left out. Its PAW file is pslibrary's, regenerated with an added f projector that was set by agreement with VASP."], "caution": "Some of these results are doubtful; see the notes after them.", "values": {"electron_mass_mₑ": 0.92, "electron_masses_by_direction_mₑ": {"in the ab plane": 0.61, "along c": "over 50"}, "electron_density_of_states_mass_mₑ": 2.1, "effective_density_of_conduction_states_at_300_K_per_cm3": 7.6e+19, "conduction_bottom_at": "Γ", "distance_to_the_next_conduction_band_eV": 0.02, "hole_mass_mₑ": 0.76, "hole_masses_by_direction_mₑ": {"in the ab plane": 0.51, "along c": "over 50"}, "hole_density_of_states_mass_mₑ": 2.4, "effective_density_of_valence_states_at_300_K_per_cm3": 9.6e+19, "valence_top_at": "Γ", "distance_to_the_next_valence_band_eV": 0.0}, "structure": {"cell": {"a": 3.778, "c": 22.951}, "sites": [["Tb", "4e", 0, 0, 0.3339], ["Ti", "4e", 0, 0, 0.0783], ["O", "2a", 0, 0, 0], ["O", "8g", 0, 0.5, 0.099], ["S", "4e", 0, 0, 0.2046]], "relaxed_in": "r²SCAN", "starting_structure": "a measured one from the Crystallography Open Database"}, "ground_state": {"method": "r²SCAN", "program": "our DFT code", "energy_above_hull_meV_per_atom": 0, "magnetic_order_without_4f_moments": "none"}, "notes_on_the_results": {"notes": ["Electrons, whose edge lies at Γ: 0.61 mₑ in the ab plane and 7900 along c, with a harmonic mean of 0.92. Their density-of-states mass, with all bands and valleys, is 2.10 mₑ. At the edge's own wavevector, the next band lies 0.03 eV higher. Among the states within 0.1 eV of the edge, that vertical distance falls to about 0.02 eV.", "Holes, whose edge lies at Γ: 0.51 mₑ in the ab plane and over 290 along c, with a harmonic mean of 0.76. Their density-of-states mass, with all bands and valleys, is 2.44 mₑ. Two bands meet at the edge.", "The gap of these bands, 1.08 eV, is well under HSE06's, 1.89, so their edges may be other states than the real ones, or have other shapes.", "The remaining notes are on the crystal's structure and ground state.", "At its size, the gap in r²SCAN is typically 20 to 40% too narrow, by our tests, and can be under half the real one."], "on_the_method": {"known_error": "These bands' gap is far from HSE06's, which our tests don't cover, and a light band's mass can then be off by a factor of two or more."}}, "run_times": {"this_property": ["Our DFT code, r²SCAN single point with band energies, 3 runs (11 atoms, 72 k-points): from 5 s (bands at 2 k-points) to 11 s (bands at 45 k-points) on 4 vCPUs (AMD EPYC), summing to 26 s.", "Our DFT code, r²SCAN single point with band energies, 4 runs (11 atoms, 72 k-points): from 6 s (bands at 166 k-points) to 8 s (bands at 255 k-points) on 16 vCPUs, summing to 28 s.", "BoltzTraP2, band interpolation and Boltzmann transport (11 atoms, 5 bands, 525 irreducible k-points): 19 s on 4 vCPUs (AMD EPYC).", "Together these used 10 vCPU-minutes."]}}